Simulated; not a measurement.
{"formula": "ZrSi", "space_group": "Pnma", "property": "lattice thermal conductivity", "of": {"temperature_K": 600}, "method": {"name": "the phonons' Boltzmann equation with three-phonon, four-phonon and isotope scattering but none by electrons, and wave-like tunnelling between branches, on forces from r²SCAN", "program": "The DFT code, phono3py 4.13 and FourPhonon 1.3, with our own scripts for the force constants", "known_error": "In our test on six metals, against the lattice's part in published calculations that have the electrons' scattering, three came within 15% and three were about 2 to 4 times too high, and four carbides and nitrides that we checked for their high values were 4 to 9 times too high."}, "notes": ["The conductivity is a mean over directions, for the perfect lattice as it is at 0 K, whether or not that survives to this temperature.", "The force constants were fitted to the forces in 140 randomly displaced supercells, without the long-range forces of Born charges, which need a gap.", "In r²SCAN the crystal has no gap, or one of under 0.1 eV. Heat that electrons carry, which is most of a good metal's, is left out, and so is their scattering of phonons. In our test, InAs, InSb and black phosphorus, whose calculated gaps are under 0.1 eV, came within 13% of their measured conductivities. Cu, TiC and θ-TaN came within 15% of the lattice's part in published calculations that have that scattering, but W was 4 times as high. Al was about 2 to 3.5 times as high as published even without it. TiN, HfN, TaC and NbC, which were checked for their high values, were 4 to 9 times as high as published lattice parts.", "The strongest bonds set the cubic forces' share, which says little of a loosely held atom.", "The carriers' medians are weighted by the heat that each mode carries, and that of the free path needn't be the product of the other two. These medians follow whichever modes still carry the heat, so more scattering can raise them.", "Branches are counted from the lowest at each wavevector.", "The phonons' mesh has 1,485 wavevectors, and a listed mode's share of the heat is that of all its equivalent wavevectors together. The modes nearest Γ also stand for the longer waves that the mesh misses, so their shares, and those of the lowest frequencies, depend on the mesh.", "Tunnelling between branches is in the conductivity, and is left out of the shares of the heat and of the medians. Tunnelling isn't calculated again for any figure in grains, with one isotope or without four-phonon scattering.", "The grains' walls are taken to scatter every phonon.", "The heat capacity and the diffusivity too are the vibrations' alone.", "The supercells' electrons are smeared by 0.2 eV, which weakens any anomaly that comes from the Fermi surface.", "Wavevectors q are in the reciprocal axes of the conventional cell."], "values": {"conductivity_W_per_m_K": 14, "conductivity_by_axis_W_per_m_K": {"a": 13, "b": 16, "c": 13}, "isotopically_pure_conductivity_W_per_m_K": 15, "conductivity_in_100_nm_grains_W_per_m_K": 8.8, "lattice_thermal_diffusivity_mm2_per_s": 6.3, "isochoric_heat_capacity_MJ_per_m3_K": 2.27, "heat_carriers": {"median_free_path_nm": 54, "median_speed_km_per_s": 3.8, "median_lifetime_ps": 12, "percent_of_heat_capacity_that_carries_half_the_heat": 1.8}, "frequency_below_which_heat_is_carried_cm-1": {"50%": 96, "90%": 152}, "percent_of_heat_by_frequency_cm-1": {"0 to 40": 8, "40 to 60": 13, "60 to 80": 15, "80 to 100": 18, "100 to 120": 15, "120 to 140": 16, "140 to 160": 9, "160 to 180": 4, "over 180": 3}, "percent_of_heat_by_branch": {"1": 31, "2": 22, "3": 31, "4": 6, "5": 4, "6": 1, "7 to 24": 5}, "modes_that_carry_the_most_heat": [{"branch": 3, "at": "q = (0, 1/15, 1/11)", "equivalent_wavevectors": 4, "frequency_cm-1": 55, "speed_km_per_s": 6.6, "lifetime_ps": 55, "percent_of_heat": 2.2}, {"branch": 3, "at": "q = (0, 1/15, 0)", "equivalent_wavevectors": 2, "frequency_cm-1": 39, "speed_km_per_s": 6.5, "lifetime_ps": 72, "percent_of_heat": 1.7}, {"branch": 3, "at": "q = (1/9, 0, 1/11)", "equivalent_wavevectors": 4, "frequency_cm-1": 54, "speed_km_per_s": 6.8, "lifetime_ps": 37, "percent_of_heat": 1.5}, {"branch": 3, "at": "q = (0, 0, 1/11)", "equivalent_wavevectors": 2, "frequency_cm-1": 42, "speed_km_per_s": 7.2, "lifetime_ps": 53, "percent_of_heat": 1.5}, {"branch": 3, "at": "q = (1/9, 0, 0)", "equivalent_wavevectors": 2, "frequency_cm-1": 34, "speed_km_per_s": 6.4, "lifetime_ps": 66, "percent_of_heat": 1.3}, {"branch": 3, "at": "q = (2/9, 0, 1/11)", "equivalent_wavevectors": 4, "frequency_cm-1": 79, "speed_km_per_s": 6.2, "lifetime_ps": 40, "percent_of_heat": 1.1}, {"branch": 3, "at": "q = (1/9, 1/15, 1/11)", "equivalent_wavevectors": 8, "frequency_cm-1": 69, "speed_km_per_s": 6.8, "lifetime_ps": 14, "percent_of_heat": 1.0}, {"branch": 3, "at": "q = (1/9, 2/15, 1/11)", "equivalent_wavevectors": 8, "frequency_cm-1": 96, "speed_km_per_s": 6.4, "lifetime_ps": 18, "percent_of_heat": 1.0}], "heat_capacity_weighted_anharmonic_linewidth_percent_of_frequency": 0.84, "cubic_forces_at_classical_thermal_displacements_percent_of_harmonic": 18, "four_phonon_percent_of_heat_carrying_phonons_scattering": 4, "tunnelling_percent_of_conductivity": 1}, "structure": {"cell": {"a": 7.006, "b": 3.794, "c": 5.317}, "sites": [["Zr", "4c", 0.1755, 0.25, 0.125], ["Si", "4c", 0.0428, 0.25, 0.637]], "relaxed_in": "r²SCAN", "starting_structure": "a calculated one from the Materials Project"}, "ground_state": {"method": "r²SCAN", "program": "dft", "energy_above_hull_meV_per_atom": 0, "magnetic_order": "none"}, "notes_on_the_results": {"notes": ["The conductivity would be 5% higher without four-phonon scattering, and unchanged in the relaxation-time approximation.", "Our own correction for the longest sound waves, which phono3py's mesh samples poorly, gives 7% of the conductivity.", "A separate calculation of its harmonic spectrum, by frozen waves, found no imaginary mode at its own wavevectors."]}, "run_times": {"this_property": ["Drawing of randomly displaced supercells: 1 s on 4 vCPUs (AMD EPYC).", "r²SCAN single point, 144 runs: from 7 s (24 atoms, 36 k-points) to 2.3 min (40 atoms, 42 k-points) on 16 vCPUs, summing to 39 min.", "phono3py and FourPhonon, phonon Boltzmann transport with three-phonon scattering and randomly sampled four-phonon processes, after a fit of force constants to given forces (8 atoms, 1,485 three-phonon q-points): 11 min on 16 vCPUs (AMD EPYC).", "Together these used 13 vCPU-hours."]}}